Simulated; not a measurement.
{"formula": "Mn3Sn2V(PO4)6", "space_group": "R3", "property": "Bader charges", "method": {"name": "r²SCAN+U (U = 1.7 eV on Mn and 1 eV on V), with Bader's analysis of the density", "program": "our DFT code", "known_error": "In our tests on over 100 crystals, our DFT code's and VASP's mean charges of an element differed by 0.01 e in the median, and by about 0.3 e at most, in perchlorates, where our DFT code's match a calculation with all the electrons."}, "notes": ["Sites are numbered by element in the order of the structure's list, and are given only where an element's atoms differ by 0.05 e or more.", "A Bader charge is not an oxidation state: in a salt it's usually smaller, and in an alloy it also counts how the atoms share the space.", "Our own script averages the atoms' charges, and gives any maximum of the density on a bond between two like atoms of a non-metal or metalloid to those atoms.", "The values leave out spin–orbit coupling.", "The remaining notes are on the crystal's structure and ground state.", "In our tests on oxides, the gap in r²SCAN with a U missed measured ones by 0.5 eV on average, and was about as often too wide as too narrow.", "r²SCAN+U can choose the wrong magnetic order, or give one to a crystal that really has none."], "caution": "The crystal's structure or ground state is in some doubt; see the notes after the results.", "structure": {"cell": {"a": 8.516, "c": 21.74}, "sites": [["Mn", "3a", 0, 0, 0], ["Mn", "3a", 0, 0, 0.1999], ["Mn", "3a", 0, 0, 0.5042], ["Sn", "3a", 0, 0, 0.3509], ["Sn", "3a", 0, 0, 0.85], ["V", "3a", 0, 0, 0.7037], ["P", "9b", 0.0028, 0.7084, 0.0965], ["P", "9b", 0.0337, 0.3686, 0.274], ["O", "9b", 0.0177, 0.2306, 0.5455], ["O", "9b", 0.0254, 0.1877, 0.9445], ["O", "9b", 0.0239, 0.1957, 0.6607], ["O", "9b", 0.0509, 0.1962, 0.2844], ["O", "9b", 0.1131, 0.6665, 0.8258], ["O", "9b", 0.1734, 0.7043, 0.711], ["O", "9b", 0.1621, 0.6831, 0.4277], ["O", "9b", 0.1897, 0.7216, 0.0831]], "relaxed_in": "r²SCAN+U (U = 1.7 eV on Mn and 1 eV on V)", "starting_structure": "a calculated one from the Alexandria database"}, "values": {"mean_charges_e": {"Mn": 1.81, "Sn": 2.15, "V": 2.33, "P": 3.89, "O": -1.48}, "charges_of_unlike_sites_e": {"Mn1": 2.16, "Mn2": 1.63, "Mn3": 1.64, "Sn1": 2.68, "Sn2": 1.62, "O1": -1.53, "O2": -1.44, "O3": -1.42, "O4": -1.49, "O5": -1.54, "O6": -1.41, "O7": -1.47, "O8": -1.5}, "mean_basin_volumes_Å3": {"Mn": 9.4, "Sn": 15.9, "V": 6.6, "P": 2.8, "O": 15.3}}, "ground_state": {"method": "r²SCAN+U", "program": "our DFT code", "energy_above_hull_meV_per_atom": 114, "magnetic_order": "ferromagnetic", "kind_of_order_is_decided_in_this_method": false}, "notes_on_the_results": {"notes": ["The remaining notes are on the crystal's structure and ground state.", "The magnetic order is undecided, since the lowest states are too close to rank with confidence.", "The gap depends on the order: in r²SCAN+U and on the same k-points, another state, with opposed spins and no net moment, has a gap that is 0.09 eV wider."]}, "run_times": {"this_property": ["Our DFT code, r²SCAN+U single point with Bader charges (36 atoms, 98 k-points, spin-polarised): 91 s on 16 vCPUs (AMD EPYC)."]}}